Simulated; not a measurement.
{"formula": "CaPd(BO3)2", "space_group": "R-3", "property": "orbital make-up of the electronic states", "method": {"name": "r²SCAN, with Löwdin's projections of the states", "program": "our DFT code", "known_error": "In our tests on 61 crystals, our DFT code and VASP agreed within 0.05 eV on a centre and 1 point on a share nine times in ten, but another choice of orbitals often changes a share by 10 to 60% of itself, and typically moves a centre by 0.1 eV, or by 0.3 for an early metal's d and 0.7 for a metal's p."}, "notes": ["Our DFT code projects the states on free atoms' orbitals, made orthogonal by Löwdin's method, and our own script averages over energy, so counts and shares are approximate.", "A shell's centre is the mean energy of the middle 80% of its filled states, over all its element's atoms, and its marks are the means around their 10% and 90% points. Its count includes its share of the bonds, so a formally empty shell has one too.", "What a shell has below the lowest energy that is counted, as in the 2s bands of N, O and F, is left out, so its count can be short.", "Energies are from the valence-band top, and states are counted down to −12 eV. A shell may have gaps between its marks, so its centre is a mean and needn't be a level. Weight in a distant band can pull a mark far out, and the centre too.", "The shares of the highest filled and the lowest empty state are means over any states that are degenerate with them. Those within 0.3 eV can differ, since a flatter band nearby can outweigh that state.", "The rest of the states lies in shells that aren't named, such as most elements' outer s, or in no orbital, as between the atoms. Most metals' empty p shells aren't projected on, so their neighbours' counts and shares take in part of that weight.", "The empty d shell of Ca is projected on for the shares, and not for the counts.", "The d shell of Ca is wide enough to take in part of the neighbours' states, so its weight in the filled states can be too high.", "The remaining notes are on the crystal's structure and ground state.", "In our tests on compounds of Rh, Ir, Pd, Pt or Au with oxygen or a halogen, the gap in r²SCAN was typically 30 to 50% narrower than HSE06's, which may itself be too wide."], "structure": {"cell": {"a": 4.777, "c": 16.016}, "sites": [["Ca", "3a", 0, 0, 0], ["Pd", "3b", 0, 0, 0.5], ["B", "6c", 0, 0, 0.2341], ["O", "18f", 0.0274, 0.2999, 0.2393]], "relaxed_in": "r²SCAN", "starting_structure": "a calculated one from the Open Quantum Materials Database"}, "values": {"filled_shells": {"Pd 4d": {"electrons_per_atom": 7.9, "centre_eV": -3.39, "lower_mark_eV": -6.6, "upper_mark_eV": -0.5}, "B 2p": {"electrons_per_atom": 1.0, "centre_eV": -4.64, "lower_mark_eV": -6.4, "upper_mark_eV": -1.9}, "O 2p": {"electrons_per_atom": 4.9, "centre_eV": -3.11, "lower_mark_eV": -6.3, "upper_mark_eV": -0.6}}, "shares_within_0.3_eV_of_the_valence_band_top_percent": {"O 2p": 72, "Pd 4d": 25, "B 2p": 1, "Ca 3d": 1, "the rest": 2}, "shares_within_0.3_eV_of_the_conduction_band_bottom_percent": {"O 2p": 45, "Pd 4d": 42, "B 2p": 4, "Ca 3d": 2, "the rest": 8}, "shares_of_the_highest_filled_state_percent": {"O 2p": 72, "Pd 4d": 25, "B 2p": 1, "Ca 3d": 1, "the rest": 2}, "shares_of_the_lowest_empty_state_percent": {"O 2p": 43, "Pd 4d": 41, "B 2p": 4, "Ca 3d": 3, "the rest": 8}}, "ground_state": {"method": "r²SCAN", "program": "our DFT code", "energy_above_hull_meV_per_atom": 20, "magnetic_order": "none"}, "run_times": {"this_property": ["Our DFT code, r²SCAN single point with density of states, 2 runs (10 atoms, 6×6×6 k-mesh, 14×14×14 k-mesh for the density of states): 11 to 12 s each on 16 vCPUs (AMD EPYC).", "Of these, the runs added for the analysis of the shells (methods run: r²SCAN) used 2.9 vCPU-minutes.", "Of these, the runs added for the analysis of the band edges (methods run: r²SCAN) used 3.2 vCPU-minutes.", "A calculation may also rest on runs that weren't added for it."]}}